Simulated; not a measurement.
{"formula": "C15H11BrN2O", "space_group": "P-1", "property": "electric field gradients and quadrupole couplings", "method": {"name": "r²SCAN+rVV10", "program": "dft", "known_error": "In our tests on 74 crystals, 83 quadrupole couplings of various elements lay typically 10% from the measured ones, and within 25% four times in five, though small ones can be far off."}, "notes": ["The gradients are for atoms at rest. Vzz is the tensor's principal value of largest size. A coupling is the size of eQVzz/h, for the isotope's tabulated quadrupole moment Q (Stone, IAEA, INDC(NDS)-0833, 2021). A site's number counts its element's sites in the structure's order.", "Our tests had no ²H, and no ¹⁴N in a molecule. Where water or a CH₃, NH₃ or NH₄ group turns, a measured coupling is an average, and can be far smaller.", "The remaining notes are on the crystal's structure and ground state.", "In a crystal of molecules, the gap in r²SCAN+rVV10 was typically 35 to 45% narrower than by G₀W₀ in our tests."], "caution": "Some of these results are doubtful; see the notes after them.", "structure": {"cell": {"a": 7.925, "b": 8.29, "c": 9.816, "alpha": 89.22, "beta": 85.55, "gamma": 77.98}, "sites": [["C", "2i", 0.0348, 0.1984, 0.4766], ["C", "2i", 0.0337, 0.5836, 0.1875], ["C", "2i", 0.0653, 0.2485, 0.6041], ["C", "2i", 0.0607, 0.6344, 0.3231], ["C", "2i", 0.1213, 0.7336, 0.5802], ["C", "2i", 0.1376, 0.0346, 0.1328], ["C", "2i", 0.2183, 0.5649, 0.3796], ["C", "2i", 0.2465, 0.6168, 0.5102], ["C", "2i", 0.2809, 0.9238, 0.0498], ["C", "2i", 0.3163, 0.4044, 0.1902], ["C", "2i", 0.3138, 0.9552, 0.9116], ["C", "2i", 0.3881, 0.7905, 0.1091], ["C", "2i", 0.4458, 0.8524, 0.8342], ["C", "2i", 0.4497, 0.2854, 0.1093], ["C", "2i", 0.4798, 0.311, 0.9688], ["H", "2i", 0.0535, 0.1183, 0.0682], ["H", "2i", 0.1313, 0.1058, 0.4214], ["H", "2i", 0.1448, 0.7738, 0.6805], ["H", "2i", 0.1462, 0.4223, 0.034], ["H", "2i", 0.0599, 0.9631, 0.1957], ["H", "2i", 0.1859, 0.1991, 0.6491], ["H", "2i", 0.1908, 0.109, 0.2028], ["H", "2i", 0.2388, 0.0638, 0.8656], ["H", "2i", 0.3676, 0.5656, 0.5541], ["H", "2i", 0.3687, 0.7666, 0.2174], ["H", "2i", 0.3996, 0.4144, 0.9204], ["O", "2i", 0.0963, 0.3604, 0.8747], ["N", "2i", 0.1659, 0.4649, 0.129], ["N", "2i", 0.3461, 0.4512, 0.31], ["Br", "2i", 0.4886, 0.9186, 0.651]], "relaxed_in": "r²SCAN+rVV10", "starting_structure": "a measured one from the Crystallography Open Database"}, "values": {"sites": {"C1": {"Vzz_1e21_V_per_m2": 3.03, "asymmetry": 0.09}, "C2": {"Vzz_1e21_V_per_m2": 3.27, "asymmetry": 0.81}, "C3": {"Vzz_1e21_V_per_m2": 3.28, "asymmetry": 0.19}, "C4": {"Vzz_1e21_V_per_m2": 1.91, "asymmetry": 0.5}, "C5": {"Vzz_1e21_V_per_m2": 3.39, "asymmetry": 0.12}, "C6": {"Vzz_1e21_V_per_m2": 0.73, "asymmetry": 0.44}, "C7": {"Vzz_1e21_V_per_m2": 2.6, "asymmetry": 0.98}, "C8": {"Vzz_1e21_V_per_m2": 3.0, "asymmetry": 0.2}, "C9": {"Vzz_1e21_V_per_m2": 3.28, "asymmetry": 0.24}, "C10": {"Vzz_1e21_V_per_m2": -2.57, "asymmetry": 0.62}, "C11": {"Vzz_1e21_V_per_m2": 2.48, "asymmetry": 0.24}, "C12": {"Vzz_1e21_V_per_m2": 2.67, "asymmetry": 0.07}, "C13": {"Vzz_1e21_V_per_m2": -3.33, "asymmetry": 0.64}, "C14": {"Vzz_1e21_V_per_m2": 1.41, "asymmetry": 0.75}, "C15": {"Vzz_1e21_V_per_m2": 2.98, "asymmetry": 0.28}, "H1": {"Vzz_1e21_V_per_m2": 2.78, "asymmetry": 0.04, "isotope": "2H", "quadrupole_coupling_size_MHz": 0.192, "highest_NQR_line_MHz": 0.146}, "H2": {"Vzz_1e21_V_per_m2": 2.9, "asymmetry": 0.06, "isotope": "2H", "quadrupole_coupling_size_MHz": 0.201, "highest_NQR_line_MHz": 0.154}, "H3": {"Vzz_1e21_V_per_m2": 2.86, "asymmetry": 0.05, "isotope": "2H", "quadrupole_coupling_size_MHz": 0.198, "highest_NQR_line_MHz": 0.151}, "H4": {"Vzz_1e21_V_per_m2": 2.49, "asymmetry": 0.2, "isotope": "2H", "quadrupole_coupling_size_MHz": 0.172, "highest_NQR_line_MHz": 0.138}, "H5": {"Vzz_1e21_V_per_m2": 2.77, "asymmetry": 0.03, "isotope": "2H", "quadrupole_coupling_size_MHz": 0.191, "highest_NQR_line_MHz": 0.145}, "H6": {"Vzz_1e21_V_per_m2": 2.85, "asymmetry": 0.04, "isotope": "2H", "quadrupole_coupling_size_MHz": 0.197, "highest_NQR_line_MHz": 0.15}, "H7": {"Vzz_1e21_V_per_m2": 2.79, "asymmetry": 0.02, "isotope": "2H", "quadrupole_coupling_size_MHz": 0.193, "highest_NQR_line_MHz": 0.145}, "H8": {"Vzz_1e21_V_per_m2": 2.78, "asymmetry": 0.08, "isotope": "2H", "quadrupole_coupling_size_MHz": 0.192, "highest_NQR_line_MHz": 0.148}, "H9": {"Vzz_1e21_V_per_m2": 2.79, "asymmetry": 0.06, "isotope": "2H", "quadrupole_coupling_size_MHz": 0.193, "highest_NQR_line_MHz": 0.148}, "H10": {"Vzz_1e21_V_per_m2": 2.87, "asymmetry": 0.06, "isotope": "2H", "quadrupole_coupling_size_MHz": 0.198, "highest_NQR_line_MHz": 0.152}, "H11": {"Vzz_1e21_V_per_m2": 2.85, "asymmetry": 0.08, "isotope": "2H", "quadrupole_coupling_size_MHz": 0.197, "highest_NQR_line_MHz": 0.151}, "O": {"Vzz_1e21_V_per_m2": -13.5, "asymmetry": 0.51, "isotope": "17O", "quadrupole_coupling_size_MHz": 8.37, "highest_NQR_line_MHz": 2.4}, "N1": {"Vzz_1e21_V_per_m2": -4.57, "asymmetry": 0.61, "isotope": "14N", "quadrupole_coupling_size_MHz": 2.26, "highest_NQR_line_MHz": 2.04}, "N2": {"Vzz_1e21_V_per_m2": -8.45, "asymmetry": 0.08, "isotope": "14N", "quadrupole_coupling_size_MHz": 4.17, "highest_NQR_line_MHz": 3.21}, "Br": {"Vzz_1e21_V_per_m2": 76.2, "asymmetry": 0.15, "Vzz_axis": "towards a neighbouring C", "isotope": "79Br", "quadrupole_coupling_size_MHz": 569, "highest_NQR_line_MHz": 285}}}, "ground_state": {"method": "r²SCAN+rVV10", "program": "dft", "energy_above_hull_meV_per_atom": 223, "magnetic_order": "none"}, "notes_on_the_results": {"notes": ["By Löwdin's projections, Br's p orbital along the axis of Vzz holds 1.20 electrons, and the two across it 1.94 each on average. These counts move charge from anions to cations, so they compare only between sites with like neighbours, and to about 0.03 electron. In our tests such counts followed large changes of a gradient, but not always those of about 10%.", "Where the asymmetry is near 1, Vzz's sign and axis say little.", "The remaining notes are on the crystal's structure and ground state.", "Its volume ends 7% smaller than in the measured structure from which it began. The calculation leaves out thermal and zero-point expansion."]}, "run_times": {"this_property": ["r²SCAN+rVV10 single point with electric field gradients (60 atoms, 72 k-points): 36 s on 16 vCPUs (Intel Xeon).", "r²SCAN+rVV10 single point (60 atoms, 72 k-points): 32 s on 16 vCPUs (AMD EPYC).", "Together these used 18 vCPU-minutes."]}}